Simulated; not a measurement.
{"formula": "ReAl6", "space_group": "Cmcm", "property": "electric field gradients and quadrupole couplings", "method": {"name": "r²SCAN", "program": "dft", "known_error": "In our tests on 74 crystals, 83 quadrupole couplings of various elements lay typically 10% from the measured ones, and within 25% four times in five, though small ones can be far off."}, "notes": ["The gradients are for atoms at rest. Vzz is the tensor's principal value of largest size. A coupling is the size of eQVzz/h, for the isotope's tabulated quadrupole moment Q (Stone, IAEA, INDC(NDS)-0833, 2021). A site's number counts its element's sites in the structure's order. The gradients are calculated with harder PAW data than usual, which can change the gradients at elements other than Re by about a tenth.", "Spin–orbit coupling is left out, which can move the gradients at and beside Re. In our tests it moved some heavy elements' by next to nothing, and Bi's in Bi₂Se₃ by over half."], "values": {"sites": {"Re": {"Vzz_1e21_V_per_m2": -3.53, "asymmetry": 0.29, "Vzz_axis": "along c", "isotope": "187Re", "quadrupole_coupling_size_MHz": 166, "highest_NQR_line_MHz": 48.9}, "Al1": {"Vzz_1e21_V_per_m2": 3.81, "asymmetry": 0.58, "isotope": "27Al", "quadrupole_coupling_size_MHz": 13.5, "highest_NQR_line_MHz": 3.82}, "Al2": {"Vzz_1e21_V_per_m2": -3.79, "asymmetry": 0.25, "isotope": "27Al", "quadrupole_coupling_size_MHz": 13.4, "highest_NQR_line_MHz": 3.98}, "Al3": {"Vzz_1e21_V_per_m2": -4.81, "asymmetry": 0.31, "isotope": "27Al", "quadrupole_coupling_size_MHz": 17.1, "highest_NQR_line_MHz": 5.03}}}, "structure": {"cell": {"a": 7.592, "b": 6.573, "c": 8.99}, "sites": [["Re", "4c", 0, 0.0425, 0.25], ["Al", "8e", 0.1754, 0, 0], ["Al", "8f", 0, 0.3675, 0.1004], ["Al", "8g", 0.1808, 0.7078, 0.25]], "relaxed_in": "r²SCAN", "starting_structure": "a calculated one from the Materials Project"}, "ground_state": {"method": "r²SCAN", "program": "dft", "energy_above_hull_meV_per_atom": 15, "magnetic_order": "none"}, "notes_on_the_results": {"notes": ["By Löwdin's projections, Re's d orbitals hold 6.58 electrons, and dxy + dx²−y² − (dxz + dyz)/2 − dz² is 0.00, with z along the axis of Vzz. These counts move charge from anions to cations, so they compare only between sites with like neighbours, and to about 0.03 electron. A positive imbalance makes Vzz more positive, but uneven p orbitals, which aren't counted, often outweigh it.", "At Al1, Al2 and Al3, a coarser mesh of k-points may change the gradient by up to a quarter, or by 0.04 × 10²¹ V/m² where it is small."]}, "run_times": {"this_property": ["r²SCAN single point with electric field gradients, 2 runs (14 atoms, 800 eV cutoff): 25 s (400 k-points) and 41 s (980 k-points) on 16 vCPUs (AMD EPYC).", "r²SCAN single point (14 atoms, 400 k-points): 5 s on 16 vCPUs (AMD EPYC).", "Together these used 19 vCPU-minutes."]}}